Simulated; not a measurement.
{"formula": "Na2Al2SnO6", "space_group": "P-31m", "property": "spin–orbit splittings at the band edges", "method": {"name": "r²SCAN with spin–orbit coupling", "program": "dft", "known_error": "In our tests on 11 semiconductors with no atom heavier than tellurium, r²SCAN's split-off energies were typically 5% under the measured ones (in Carrier and Wei, arXiv:cond-mat/0403409), while its gaps are usually too narrow, and its spin splittings have had only one test against measurement (Sakano et al., arXiv:1205.3005)."}, "notes": ["The bands, and so the gap, were made self-consistent with spin–orbit coupling, with no atom moved.", "The crystal has an inversion, which with time reversal keeps every level twofold, so no band's spins are split.", "The remaining notes are on the crystal's structure and ground state.", "The gap in r²SCAN is typically 20 to 30% too narrow, by our tests."], "values": {"r²SCAN_gap_without_the_coupling_eV": 4.6, "r²SCAN_gap_with_the_coupling_eV": 4.6, "valence_top_at": "M", "conduction_bottom_at": "Γ", "valence_spin_splitting_meV": 0, "valence_spin_splitting_coefficient_α_eV_Å": 0, "conduction_spin_splitting_meV": 0, "conduction_spin_splitting_coefficient_α_eV_Å": 0}, "structure": {"cell": {"a": 5.076, "c": 5.594}, "sites": [["Na", "2c", "1/3", "2/3", 0], ["Al", "2d", "1/3", "2/3", 0.5], ["Sn", "1b", 0, 0, 0.5], ["O", "6k", 0.3549, 0, 0.3172]], "relaxed_in": "r²SCAN", "starting_structure": "a calculated one from the Alexandria database"}, "ground_state": {"method": "r²SCAN", "program": "dft", "energy_above_hull_meV_per_atom": 57, "magnetic_order": "none"}, "notes_on_the_results": {"notes": ["Without the coupling, the valence edge at M has three levels within 122 meV. With it, the second pair of levels there lies 102 meV lower than the first, and the third 122 meV lower. The closest fit to one threefold level has a split-off energy of 7.4 meV. That doesn't count as a value, since unrelated levels can fit so small an energy by chance.", "Without the coupling, the conduction edge isn't a threefold level that lies clear of the other bands, so it gets no split-off energy."]}, "run_times": {"this_property": ["r²SCAN+SOC single point with band energies (11 atoms, 81 k-points, with a search for the band edges over many further k-points): 9 s on 16 vCPUs (Intel Xeon)."]}}